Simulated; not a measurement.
{"formula": "C15H20Cl2NRh", "space_group": "P2_1/m", "property": "refractive index and optical absorption", "method": {"name": "r²SCAN+rVV10 by independent particles, moved to HSE06's gap, without excitons, local fields, phonons or spin–orbit coupling", "program": "dft", "known_error": "In our tests on three crystals of molecules or rare-gas atoms the refractive index was 6 to 9% too high, partly because their relaxed cells are denser than the measured ones."}, "notes": ["If this gap lies between the filled and the empty d levels of Rh, excitations within that shell can absorb light far below it.", "The onsets rest on HSE06's gap, which is too narrow in such crystals, and leave out excitons, which lower a real edge and so take back much of that error, or reverse it. In our two tests, that gap lay 0.3 and 0.4 eV above the measured edge of absorption.", "Coordinates of k are in the reciprocal axes of the conventional cell.", "The remaining notes are on the crystal's structure and ground state.", "In a crystal of molecules, the gap in r²SCAN+rVV10 was typically 35 to 45% narrower than by G₀W₀ in our tests."], "values": {"refractive_index_at_long_wavelengths": 1.81, "electronic_permittivity": 3.27, "refractive_index_at_589_nm": 1.86, "refractive_index_at_589_nm_by_polarisation": {"at 36° from c": 1.82, "along b": 1.85, "at 53° from a": 1.9}, "birefringence_at_long_wavelengths": 0.064, "birefringence_at_589_nm": 0.079, "abbe_number": 22, "onset_of_direct_absorption_at_1_per_μm_eV": 3.78, "onset_above_band_gap_eV": 0.01, "onset_of_direct_absorption_at_10_per_μm_eV": 3.99, "direct_absorption_at_589_nm_per_μm": 0, "efficiency_of_an_ideal_solar_cell_0.5_μm_thick_by_direct_absorption_percent": 0.3}, "structure": {"cell": {"a": 7.07, "b": 12.916, "c": 8.385, "beta": 107.42}, "sites": [["N", "2e", 0.0048, 0.25, 0.0902], ["H", "2e", 0.1512, 0.25, 0.5728], ["H", "2e", 0.378, 0.25, 0.0213], ["H", "4f", 0.0075, 0.0901, 0.1013], ["H", "4f", 0.1008, 0.0834, 0.4113], ["H", "4f", 0.2584, 0.6591, 0.5709], ["H", "4f", 0.3288, 0.5498, 0.476], ["H", "4f", 0.3223, 0.5017, 0.2204], ["H", "4f", 0.3589, 0.5407, 0.0314], ["H", "4f", 0.3996, 0.6812, 0.8857], ["H", "4f", 0.4331, 0.0223, 0.7913], ["H", "4f", 0.5121, 0.6285, 0.6126], ["Rh", "2e", 0.858, 0.25, 0.8308], ["C", "2e", 0.1147, 0.25, 0.4376], ["C", "2e", 0.5384, 0.25, 0.0421], ["C", "2e", 0.5732, 0.25, 0.8763], ["C", "4f", 0.0323, 0.1604, 0.1753], ["C", "4f", 0.0868, 0.1576, 0.3484], ["C", "4f", 0.3686, 0.6292, 0.5155], ["C", "4f", 0.3832, 0.695, 0.3747], ["C", "4f", 0.4056, 0.6597, 0.217], ["C", "4f", 0.4137, 0.5501, 0.1666], ["Cl", "4f", 0.0816, 0.1144, 0.7989]], "relaxed_in": "r²SCAN+rVV10", "starting_structure": "a measured one from the Crystallography Open Database"}, "ground_state": {"method": "r²SCAN+rVV10", "program": "dft", "energy_above_hull_meV_per_atom": 113, "magnetic_order": "none"}, "notes_on_the_results": {"notes": ["Every transition is moved up by 1.15 eV, which makes the least direct gap 3.78 eV, as in HSE06. That is also its band gap, to within 0.02 eV.", "The transition across r²SCAN+rVV10's least direct gap, at the zone-boundary point k = (0.5, 0, 0), is weak: its Kane energy 2|p|²/m is 0.12 eV, as a mean over polarisations. The first transition at that point whose mean Kane energy is 1 eV or more lies 1.51 eV higher.", "Some polarisation reaches 1 per μm at 3.78 eV, and at 4.00 eV all of them do, a spread of 0.22 eV. The first polarisation lies at 50° from c and the last at 28° from c, 78° apart.", "Up to 11 eV, the mean ε₂, smoothed by 0.1 eV, has 5 peaks, of which the lowest in energy and the most prominent are 1.6 at 4.3 eV, 2.7 at 6.2 eV, 4.8 at 6.7 eV and 2.1 at 8.2 eV."]}, "run_times": {"this_property": ["HSE06 single point with band energies (78 atoms, 12 k-points, bands at 7 k-points): 53 s on 32 vCPUs (Intel Xeon).", "r²SCAN+rVV10 single point with independent-particle optics (78 atoms, 24 k-points, 308 bands, k·p interpolation between the k-points): 56 s on 16 vCPUs (AMD EPYC).", "r²SCAN+rVV10 single point with independent-particle optics (78 atoms, 24 k-points, 1 k-point for the optics, 117 empty bands): 28 s on 16 vCPUs (AMD EPYC).", "Together these used 51 vCPU-minutes."]}}